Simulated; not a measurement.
{"property": "XPS core-level shifts at a defect", "host": "rhombohedral LaAlO₃", "formula": "LaAlO3", "space_group": "R-3c", "defect": "N on a site of O next to a vacancy of O", "symbol": "N_O–v_O(+1)", "charge": 1, "series": ["Core-level shifts of N in rhombohedral LaAlO₃", "Core-level shifts of the host's atoms around a guest on a site of O next to a vacancy of O in rhombohedral LaAlO₃"], "method": "Every value is calculated by DFT, and not measured, in the plane-wave PAW program VASP 6.6.1. The cell has 160 sites, on a lattice from r²SCAN in our DFT code, with one mean-value k-point, a cutoff of 410 eV and the PAW files Al_GW, La, N and O. The start is the lowest state of this charge in an earlier search of many sites, shapes and spins, in r²SCAN and HSE06. Its relaxation is in the meta-GGA r²SCAN, as a closed shell. That state's bonds, charges and core levels are used to choose at most three atoms, within 5.5 Å of the defect. On that structure, r²SCAN, the screened hybrid HSE06 and the GGA PBEsol give each one's binding energy as the difference of two total energies (ΔSCF), without and with a whole core hole. Its electron leaves the cell, the valence electrons relax, and the atoms and the other core electrons are held. The hole has no spin, and there is no spin–orbit coupling. Such an energy holds a constant of the PAW file, so only its shift is given, from a reference in the same supercell. Our own code aligns each cell with the perfect one by its far atoms' core levels, and takes out the potential of a charged defect's images, as Kumagai and Oba's point charges (Phys. Rev. B 89, 195205) in the crystal's calculated static permittivity. Bader charges are from critic2, with the smooth valence density summed in the whole density's basins, so they can differ from all-electron ones. The warm-ups start from neutral atoms' density, which in a charged cell draws a harmless warning from VASP's mixer (BRMIX).", "definitions": "A positive shift is to a higher binding energy. It's that between two peaks of one sample, with one Fermi level, in the limit of few defects. A defect that moves the Fermi level also moves all the peaks together, which isn't counted. A charged defect's own potential is counted, with no screening by free carriers or by a nearby defect of the other sign. The initial-state part is from the Kohn–Sham core level in the ground state, and the screening part is the rest, which is negative where the electrons screen the hole better than at the reference. The final state is the one that an SCF with a closed shell reached, and there are no satellites, widths or intensities. Few atoms lie beside a dilute defect, so a shift doesn't show that its peak could be seen. A small v is a vacancy.", "lab_check": "This method missed its lab check, whose mark was a mean miss of 25%. On 36 shifts of a host's atom with one or two known bonds changed, r²SCAN's mean miss was 0.63 eV, or 56% of the measured shifts' mean size (59% in HSE06 and 52% in PBEsol). Of the 34 that were measured at 0.3 eV or more, it gave 33 the right sign and 1 almost no shift, but it gave the smaller shift of Si–H in silicon the wrong sign. All are lines of O, C, Si, Ge or As, so no metal's line was checked, and none was measured at a lone defect in a bulk crystal. They are of the same bond at a surface, at an interface or in a film, where its strain, screening and charge differ. Our shift was too large in 13 of the 14 where our defect was charged (mostly O–H), and too small in 15 of the 22 where it was neutral. On 6 shifts between two forms of a guest, mostly in heavily doped or implanted samples, r²SCAN's mean miss was 2.55 eV (89%), with every sign right. Most of that miss is from two shifts in SiO₂ between forms of opposite charge, which it made about 2.5 times too large.", "known_error": "In our tests in r²SCAN, a cell about twice as large moved 35 shifts at 16 charged defects by a mean 0.02 eV (1.5% of their mean size) and at most 0.08, and 12 shifts at 6 neutral ones by a mean 0.04 eV (6%) and at most 0.15, at a deep defect in silicon. A cutoff of 600 eV with harder PAW files for the light elements moved 20 shifts by a mean 0.01 eV (0.7%). Like atoms' core levels in the perfect cells differ by up to 0.04 eV, and mostly by under 0.01, so a shift of under 0.1 eV means little. Searching 61 defects again, with three times the random moves, found a lower state at 7 of their 183 stable charges (4%).", "notes": ["In our tests on a few gas molecules, the frozen core of this PAW file for Al put two Al 2p shifts a mean 0.15 eV (12%) off all-electron ΔSCF's in PySCF."], "lines": [{"line": "N 1s", "atom": "N1", "which": "the defect's own N", "neighbours_in_r²SCAN": "2 Al at 1.86 to 1.95 Å and 4 La at 2.56 to 2.75 Å", "Bader_charge_in_r²SCAN_e": -2.04, "against": "the line of N_O(-1) in the same crystal", "shift_eV": {"r²SCAN": 0.58, "HSE06": 0.61, "PBEsol": 0.56}, "agreement_between_methods": "The three methods agree on the sign. They span 0.05 eV, or 9% of their mean size.", "parts_in_r²SCAN_eV": {"initial_state": 0.71, "screening": -0.13}, "alignment_and_images_included_in_r²SCAN_eV": 0.2, "reference_sites_in_r²SCAN": [{"neighbours": "2 Al at 1.90 Å and 4 La at 2.46 to 2.76 Å", "Bader_charge_e": -2.02}]}, {"line": "Al 2p", "atom": "Al2", "which": "the Al whose bonds the defect changes most, or one of several such, which is on or near a site of its own, 1.9 Å from the nearest part of the defect", "neighbours_in_r²SCAN": "4 O at 1.79 to 1.91 Å and 1 N at 1.86 Å", "Bader_charge_in_r²SCAN_e": 2.46, "against": "the line of Al in the perfect crystal", "shift_eV": {"r²SCAN": -0.41, "HSE06": -0.38, "PBEsol": -0.35}, "agreement_between_methods": "The three methods agree on the sign. They span 0.06 eV, or 16% of their mean size.", "parts_in_r²SCAN_eV": {"initial_state": -0.26, "screening": -0.15}, "alignment_and_images_included_in_r²SCAN_eV": 0.08, "reference_sites_in_r²SCAN": [{"neighbours": "6 O at 1.90 Å", "Bader_charge_e": 2.52}]}, {"line": "O 1s", "atom": "O18", "which": "of the O at and around the defect, the one with the largest initial-state shift, which is on or near a site of its own, 3.8 Å from the nearest part of the defect", "neighbours_in_r²SCAN": "2 Al at 1.77 to 1.89 Å and 4 La at 2.55 to 2.90 Å", "Bader_charge_in_r²SCAN_e": -1.58, "against": "the line of O in the perfect crystal", "shift_eV": {"r²SCAN": 0.58, "HSE06": 0.59, "PBEsol": 0.54}, "agreement_between_methods": "The three methods agree on the sign. They span 0.05 eV, or 9% of their mean size.", "parts_in_r²SCAN_eV": {"initial_state": 0.46, "screening": 0.12}, "alignment_and_images_included_in_r²SCAN_eV": 0.07, "reference_sites_in_r²SCAN": [{"neighbours": "2 Al at 1.90 Å and 4 La at 2.52 to 2.85 Å", "Bader_charge_e": -1.55}]}], "structure_in_r²SCAN": {"shape": "One N lies on a 6-fold site of O, with 2 Al at 1.86 to 1.95 Å and 4 La at 2.56 to 2.75 Å. A 6-fold site of O is empty, 2.51 Å from the N.", "largest_force_eV_per_Å": 0.03, "triplet_above_the_closed_shell_at_this_structure_and_k_point_eV": 2.71, "nearest_and_most_shifted_atoms": {"columns": "atom, x, y and z (Å from the defect's middle), Bader charge (e), and initial-state shift (eV; Al 2p, La 3d, N 1s and O 1s) from its own site in the perfect crystal, or for one of the defect's own atoms from its reference", "rows": ["N1 -1.249 0.098 0.021 -2.04 +0.71", "Al2 -0.122 0.912 -1.213 +2.46 -0.26", "Al3 -2.664 -0.737 1.079 +2.51 -0.13", "Al4 2.807 -0.779 1.168 +2.48 +0.22", "O5 1.479 1.383 -2.057 -1.56 +0.32", "O6 1.352 -1.546 2.055 -1.57 +0.41", "O7 2.430 0.825 2.024 -1.57 +0.38", "O8 2.704 -2.177 -0.055 -1.57 +0.42", "La9 -0.099 0.818 2.194 +2.10 -0.22", "O10 3.796 0.174 -0.087 -1.57 +0.35", "O11 -0.027 -0.722 -2.192 -1.57 +0.25", "La12 -0.103 -2.313 -0.027 +2.11 +0.01", "La13 -2.686 2.328 -0.003 +2.12 +0.06", "O14 0.213 2.348 -0.015 -1.56 +0.19", "O15 -1.340 -1.424 2.243 -1.55 -0.03", "La16 -2.677 -0.743 -2.175 +2.12 +0.10", "O17 -1.250 1.786 -2.287 -1.57 +0.33", "O18 4.137 -1.364 2.180 -1.58 +0.46"]}, "references": {"N_O(-1)": "One N lies on a 6-fold site of O, with 2 Al at 1.90 Å and 4 La at 2.46 to 2.76 Å."}, "primitive_cell_Å": ["-2.6844 1.5498 4.3704", "-2.6844 -1.5498 -4.3704", "0.0000 -3.0997 4.3704"], "supercell_matrix": [[-1, 1, -1], [-1, 1, 3], [3, 1, -1]], "nearest_image_Å": 13.1}, "run_times": ["r²SCAN relaxation in VASP, with core levels and a triplet's single point, 2 runs (159 to 160 atoms): 1,467 to 2,753 s each on 16 vCPUs (AMD EPYC).", "r²SCAN relaxation of the perfect cell in VASP, with core levels (160 atoms): 335 s on 16 vCPUs (Intel Xeon).", "r²SCAN single point in VASP, and its Bader charges in critic2, 3 runs (159 to 160 atoms): 338 to 606 s each on 16 vCPUs (AMD EPYC, Intel Xeon).", "r²SCAN single points without a core hole and with each, in VASP, from a semilocal warm-up, 4 runs (159 to 160 atoms): 584 to 2,624 s each on 16 vCPUs (AMD EPYC, Intel Xeon).", "HSE06 single point without a core hole, in VASP, from a semilocal warm-up, 3 runs (159 to 160 atoms): 1,939 to 2,802 s each on 16 vCPUs (AMD EPYC, Intel Xeon).", "HSE06 single point with a core hole, in VASP, from a semilocal warm-up, 6 runs (159 to 160 atoms): 1,308 to 2,663 s each on 16 vCPUs (AMD EPYC, Intel Xeon).", "PBEsol single points without a core hole and with each, in VASP, from a semilocal warm-up, 4 runs (159 to 160 atoms): 331 to 681 s each on 16 vCPUs (AMD EPYC, Intel Xeon).", "PBEsol single point without a core hole, in VASP, from a semilocal warm-up (160 atoms): 353 s on 16 vCPUs (AMD EPYC)."]}